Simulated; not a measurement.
{"formula": "V4RuIr3", "space_group": "Pmc2_1", "property": "Mössbauer parameters", "of": {"nucleus": "99Ru"}, "method": {"name": "r²SCAN", "program": "dft", "known_error": "In our tests its isomer shifts missed 11 measured ones by 0.06 mm/s on average, of a range of 1.9."}, "notes": ["The parameters are for atoms at rest. Velocities are for the γ ray of 89.4 keV. The coupling is eQVzz, for the excited level's tabulated quadrupole moment Q of +231 mb (Stone, IAEA, INDC(NDS)-0833, 2021).", "The hyperfine field rests on the calculated magnetic order, leaves out its orbital and dipolar parts, which can be as large, and isn't given as a value. In our tests on two oxides, with parallel spins, it was 0.9 and 2.9 times the measured one.", "The isomer shift is against Ru metal, from the density at the nucleus by a straight line that is fitted to the measured shifts of 11 sites. Four of those are complex ions, which we calculated in salts of our own choice. We haven't compared this nucleus's calculated couplings with measured ones.", "Spin–orbit coupling is left out, which can move the gradients at and beside Ir. In our tests it moved some heavy elements' by next to nothing, and Bi's in Bi₂Se₃ by over half.", "The gradients are those of the magnetic state, whose order, uneven filling of the orbitals or slight distortion can give a site a gradient or an asymmetry that the structure's symmetry forbids.", "The remaining notes are on the crystal's structure and ground state.", "r²SCAN can give a metal moments that are too large, or that the real one lacks, and can choose the wrong order."], "caution": "The crystal's structure or ground state is in some doubt; see the notes after the results.", "values": {"sites": {"Ru": {"isomer_shift_mm_per_s": 0.01, "quadrupole_coupling_mm_per_s": 0.15, "Vzz_1e21_V_per_m2": 1.87, "asymmetry": 0.29, "Vzz_axis": "towards a neighbouring Ir", "contact_hyperfine_field_T": null}}}, "structure": {"cell": {"a": 5.625, "b": 4.432, "c": 8.734}, "sites": [["V", "4c", 0.2473, 0.0695, 0], ["V", "4c", 0.2475, 0.4352, 0.2121], ["Ru", "2a", 0, 0.0681, 0.7463], ["Ir", "2a", 0, 0.4262, 0.4645], ["Ir", "2b", 0.5, 0.0705, 0.7466], ["Ir", "2b", 0.5, 0.4246, 0.4641]], "relaxed_in": "r²SCAN", "starting_structure": "a calculated one from the Alexandria database"}, "ground_state": {"method": "r²SCAN", "program": "dft", "energy_above_hull_meV_per_atom": 0, "magnetic_order": "antiferromagnetic"}, "notes_on_the_results": {"notes": ["At Ru the calculation gives a contact hyperfine field of size 3.6 T.", "By Löwdin's projections, Ru's d orbitals hold 7.37 electrons, and dxy + dx²−y² − (dxz + dyz)/2 − dz² is −0.01, with z along the axis of Vzz. These counts move charge from anions to cations, so they compare only between sites with like neighbours, and to about 0.03 electron. A positive imbalance makes Vzz more positive, but uneven p orbitals, which aren't counted, often outweigh it.", "The remaining notes are on the crystal's structure and ground state.", "The crystal's relaxation began in space group Pmma with 16 atoms in the primitive cell, and didn't keep that symmetry.", "The pattern of the opposed spins is in doubt, since the order that was lowest in rougher runs seems to lack a change of structure by which the ground state gained."]}, "run_times": {"this_property": ["r²SCAN single point with electric field gradients, 2 runs (32 atoms, spin-polarised): 3.3 min (128 k-points) and 3.9 min (250 k-points) on 16 vCPUs (Intel Xeon).", "r²SCAN single point (32 atoms, 192 k-points, spin-polarised): 2.7 min on 16 vCPUs (AMD EPYC).", "Together these used 2.7 vCPU-hours."]}}